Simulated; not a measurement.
{"formula": "BiPO4", "space_group": "P2_1/m", "property": "Raman spectrum", "method": {"name": "harmonic modes at Γ, from force constants, Born charges and Raman tensors by perturbation theory in r²SCAN, with Placzek's formula for a powder's areas at 532 nm and 300 K, off resonance", "program": "The DFT code, with our own scripts for the modes, their symmetries and their areas", "known_error": "In our tests on 40 insulators, half of 110 measured Raman lines were met within 1.4%, and nine in ten within 7%; the line of largest area was the one that is measured strongest in 8 of 10 crystals (whose spectra we took from memory), and no efficiency was set against a measured one."}, "notes": ["Strongest means of largest area. Widths aren't calculated, and a narrow line may stand taller.", "Only a few kinds of bond are examined in naming a mode's motion, so it may also stretch others.", "The vibrations are calculated without spin–orbit coupling, which can shift them with such heavy atoms.", "The remaining notes are on the crystal's structure and ground state.", "With spin–orbit coupling a gap in r²SCAN is usually too narrow, so it needn't be nearer the real one than the gap without."], "values": {"lines_allowed_by_symmetry": 18, "strongest_line_cm-1": 230, "strongest_line_percent_of_area": 54, "strongest_line_efficiency_1e-9_per_cm_per_sr": 590, "total_efficiency_1e-9_per_cm_per_sr": 1100, "lines": [{"frequency_cm-1": 51, "symmetry": "Ag", "area_percent_of_strongest": "<1", "kinetic_energy_and_motion": "Bi 70%, O 20%"}, {"frequency_cm-1": 70, "symmetry": "Ag", "area_percent_of_strongest": 18, "kinetic_energy_and_motion": "Bi 97%"}, {"frequency_cm-1": 96, "symmetry": "Bg", "area_percent_of_strongest": 2, "kinetic_energy_and_motion": "Bi 87%"}, {"frequency_cm-1": 133, "symmetry": "Ag", "area_percent_of_strongest": "<1", "kinetic_energy_and_motion": "O 72%, Bi 16%"}, {"frequency_cm-1": 143, "symmetry": "Bg", "area_percent_of_strongest": "<1", "kinetic_energy_and_motion": "O 79%, P 15%"}, {"frequency_cm-1": 157, "symmetry": "Bg", "area_percent_of_strongest": "<1", "kinetic_energy_and_motion": "O 87%; turns PO₄ groups"}, {"frequency_cm-1": 175, "symmetry": "Ag", "area_percent_of_strongest": 12, "kinetic_energy_and_motion": "O 76%, P 23%; shifts PO₄ groups"}, {"frequency_cm-1": 230, "symmetry": "Ag", "area_percent_of_strongest": 100, "kinetic_energy_and_motion": "O 76%; turns PO₄ groups"}, {"frequency_cm-1": 237, "symmetry": "Bg", "area_percent_of_strongest": 3, "kinetic_energy_and_motion": "O 87%; turns PO₄ groups"}, {"frequency_cm-1": 345, "symmetry": "Bg", "area_percent_of_strongest": "<1", "kinetic_energy_and_motion": "O 100%; bends PO₄ groups"}, {"frequency_cm-1": 478, "symmetry": "Ag", "area_percent_of_strongest": 3, "kinetic_energy_and_motion": "O 98%; bends PO₄ groups"}, {"frequency_cm-1": 537, "symmetry": "Ag", "area_percent_of_strongest": 2, "kinetic_energy_and_motion": "O 72%, P 28%; bends PO₄ groups"}, {"frequency_cm-1": 551, "symmetry": "Bg", "area_percent_of_strongest": "<1", "kinetic_energy_and_motion": "O 77%, P 22%; bends PO₄ groups"}, {"frequency_cm-1": 603, "symmetry": "Ag", "area_percent_of_strongest": 6, "kinetic_energy_and_motion": "O 65%, P 34%; bends PO₄ groups"}, {"frequency_cm-1": 965, "symmetry": "Ag", "area_percent_of_strongest": 3, "kinetic_energy_and_motion": "O 93%; stretches P–O"}, {"frequency_cm-1": 980, "symmetry": "Bg", "area_percent_of_strongest": "<1", "kinetic_energy_and_motion": "O 56%, P 43%; stretches P–O antisymmetrically"}, {"frequency_cm-1": 989, "symmetry": "Ag", "area_percent_of_strongest": 12, "kinetic_energy_and_motion": "O 67%, P 33%; stretches P–O antisymmetrically"}, {"frequency_cm-1": 1050, "symmetry": "Ag", "area_percent_of_strongest": 20, "kinetic_energy_and_motion": "O 60%, P 40%; stretches P–O antisymmetrically"}], "optical_modes_by_where_symmetry_allows_them": {"Raman": "11Ag + 7Bg", "infrared": "6Au + 9Bu"}, "mean_electronic_permittivity": 3.79}, "structure": {"cell": {"a": 4.729, "b": 7.104, "c": 4.883, "beta": 96.69}, "sites": [["Bi", "2e", 0.1628, 0.25, 0.1396], ["P", "2e", 0.6934, 0.25, 0.6258], ["O", "2e", 0.3676, 0.25, 0.6048], ["O", "2e", 0.764, 0.25, 0.3238], ["O", "4f", 0.174, 0.5801, 0.2095]], "relaxed_in": "r²SCAN", "starting_structure": "a measured one from the Crystallography Open Database"}, "ground_state": {"method": "r²SCAN", "program": "dft", "energy_above_hull_meV_per_atom": 0, "magnetic_order": "none"}, "notes_on_the_results": {"notes": ["In the vibration at 230 cm⁻¹, with the largest move of an atom taken as 0.1 Å, the first-order changes of length include 0.00 to +0.10 Å for Bi–O (2.18 to 2.50 Å long, and changing most at 2.18).", "For the three strongest lines, the sites with at least 15% of the kinetic energy are: O2 (37%) and O1 (36%) in the Ag line at 230 cm⁻¹; P (40%), O3 (36%) and O1 (24%) in the Ag line at 1050 cm⁻¹; Bi (97%) in the Ag line at 70 cm⁻¹. An element's sites are numbered in the structure's order.", "A separate calculation of its harmonic spectrum, by frozen waves, found no imaginary mode at its own wavevectors.", "The remaining notes are on the crystal's structure and ground state.", "Without spin–orbit coupling, a wide gap in r²SCAN of an oxide of Bi is typically within about 10% of the measured edge of absorption."]}, "run_times": {"this_property": ["r²SCAN DFPT Γ-point phonons, permittivity and Born charges with their ground state (12 atoms, 60 k-points, further k-points of its own for the field's response): 22 s on 16 vCPUs (AMD EPYC).", "r²SCAN DFPT Raman tensors and χ⁽²⁾ with their ground state (12 atoms, 48 k-points, 245-point k-mesh for the density and further k-points of its own for the field's response): 60 s on 16 vCPUs (AMD EPYC).", "Together these used 22 vCPU-minutes."]}}